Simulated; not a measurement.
{"formula": "Na3Ce2USe6", "space_group": "C2/m", "property": "orbital make-up of the electronic states", "method": {"name": "r²SCAN+rVV10, with Löwdin's projections of the states", "program": "our DFT code", "known_error": "In our tests on 61 crystals, our DFT code and VASP agreed within 0.05 eV on a centre and 1 point on a share nine times in ten, but another choice of orbitals often changes a share by 10 to 60% of itself, and typically moves a centre by 0.1 eV, or by 0.3 for an early metal's d and 0.7 for a metal's p."}, "notes": ["Our DFT code projects the states on free atoms' orbitals, made orthogonal by Löwdin's method, and our own script averages over energy, so counts and shares are approximate.", "A shell's centre is the mean energy of the middle 80% of its filled states, over all its element's atoms, and its marks are the means around their 10% and 90% points. Its count includes its share of the bonds, so a formally empty shell has one too.", "In reality the 5f states of U are much changed by spin–orbit coupling and by correlation, which are left out, so their figures are only a rough guide.", "The shares of the highest filled and the lowest empty state are means over any states that are degenerate with them. Those within 0.3 eV can differ, since a flatter band nearby can outweigh that state.", "The rest of the states lies in shells that aren't named, such as most elements' outer s, or in no orbital, as between the atoms. Most metals' empty p shells aren't projected on, so their neighbours' counts and shares take in part of that weight.", "The d shells of Ce and U are wide enough to take in part of the neighbours' states, so their weight in the filled states can be too high.", "These states are calculated without spin–orbit coupling, which would split Ce 4f and Se 4p.", "The remaining notes are on the crystal's structure and ground state.", "r²SCAN leaves the 4f electron of trivalent Ce at the Fermi level, which can make an insulator a metal. A partly filled 4f shell has several states in r²SCAN, and a calculation can end in one that is up to 0.1 eV per atom above the lowest.", "A partly filled 5f shell has several states in r²SCAN, and a calculation can end in one that is up to 0.1 eV per atom above the lowest, with another gap and another ranking of the magnetic orders.", "The ground state's moments on uranium are the spins alone, without the orbital moments that spin–orbit coupling brings. The real moments on uranium, and their order, may be quite different, or they may vanish.", "r²SCAN puts the filled 5f levels of uranium too high and the empty ones too low, so the real gap may be much wider than r²SCAN's.", "With spin–orbit coupling a gap in r²SCAN+rVV10 is usually too narrow, so it needn't be nearer the real one than the gap without.", "r²SCAN+rVV10 can choose the wrong magnetic order, or give one to a crystal that really has none."], "caution": "The crystal's structure or ground state is in some doubt; see the notes after the results.", "values": {"filled_shells": {"Ce 5d": {"electrons_per_atom": 1.8, "centre_eV": null, "lower_mark_eV": null, "upper_mark_eV": -2.4}, "Ce 4f": {"electrons_per_atom": 1.2, "centre_eV": -0.48, "lower_mark_eV": -2.5, "upper_mark_eV": -0.2}, "U 6d": {"electrons_per_atom": 2.0, "centre_eV": null, "lower_mark_eV": null, "upper_mark_eV": -2.8}, "U 5f": {"electrons_per_atom": 3.1, "centre_eV": -0.25, "lower_mark_eV": -2.2, "upper_mark_eV": 0.0}, "Se 4p": {"electrons_per_atom": 4.7, "centre_eV": -3.16, "lower_mark_eV": -4.2, "upper_mark_eV": -2.3}}, "shares_within_0.3_eV_of_the_valence_band_top_percent": {"U 5f": 67, "Ce 4f": 27, "Ce 5d": 3, "Se 4p": 3, "the rest": 1}, "shares_within_0.3_eV_of_the_conduction_band_bottom_percent": {"Ce 4f": 75, "Ce 5d": 11, "U 6d": 7, "Se 4p": 2, "U 5f": 2, "the rest": 3}, "shares_of_the_highest_filled_state_percent": {"U 5f": 90, "Se 4p": 5, "Ce 4f": 2, "Ce 5d": 1, "the rest": 1}, "shares_of_the_lowest_empty_state_percent": {"Ce 5d": 54, "U 6d": 28, "Se 4p": 9, "Ce 4f": 1, "the rest": 9}, "other_spins_edge_below_the_valence_band_top_eV": 1.97, "other_spins_edge_above_the_conduction_band_bottom_eV": 0.31, "top_and_bottom_have_opposite_spins": false}, "structure": {"cell": {"a": 7.404, "b": 12.824, "c": 7.296, "beta": 109.77}, "sites": [["Na", "2a", 0, 0, 0], ["Na", "4g", 0, 0.3325, 0], ["Ce", "4h", 0, 0.1666, 0.5], ["U", "2d", 0, 0.5, 0.5], ["Se", "4i", 0.2499, 0, 0.7403], ["Se", "8j", 0.2453, 0.3349, 0.7405]], "relaxed_in": "r²SCAN+rVV10", "starting_structure": "a calculated one from the Alexandria database"}, "ground_state": {"method": "r²SCAN+rVV10", "program": "our DFT code", "energy_above_hull_meV_per_atom": 1, "magnetic_order": "ferromagnetic", "kind_of_order_is_decided_in_this_method": false}, "notes_on_the_results": {"notes": ["Part of Ce 5d lies far down, among the s bands, which pull its lower mark down to −11.6 eV, and can pull its centre too, which comes out at −4.12 eV, so neither is given as a value.", "Part of U 6d lies far down, among the s bands, which pull its lower mark down to −13.2 eV, and can pull its centre too, which comes out at −4.61 eV, so neither is given as a value.", "Energies are from the valence-band top, and states are counted down to −12 eV, or −17 for Ce 5d, U 6d and Se 4p. A shell may have gaps between its marks, so its centre is a mean and needn't be a level. Weight in a distant band can pull a mark far out, and the centre too.", "The remaining notes are on the crystal's structure and ground state.", "The magnetic order is undecided, since the lowest states are too close to rank with confidence.", "The gap depends on the order: in r²SCAN+rVV10 and on the same k-points, another state, with opposed spins and no net moment, has a gap that is 0.13 eV wider."]}, "run_times": {"this_property": ["Our DFT code, r²SCAN+rVV10 single point with density of states (12 atoms, 5×5×5 k-mesh, 648-point k-mesh for the density of states, spin-polarised): 3.4 min on 16 vCPUs (Intel Xeon)."]}}